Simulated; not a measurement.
{"formula": "KLiLaTe4", "space_group": "P4/nmm", "property": "plasma frequency and Fermi velocity", "method": {"name": "r²SCAN+rVV10", "program": "The DFT code and BoltzTraP2 26.3.1", "known_error": "In our tests on 28 metals, its plasma frequencies missed the measured ones by 13% in the median and were mostly too high, most of all in the magnets Fe and FeSn, at 1.7 and 2.6 times the measured."}, "notes": ["BoltzTraP2 interpolated the bands from 16470 irreducible k-points. The sums over the Fermi surface are at 300 K, without spin–orbit coupling. The plasma frequency is Drude's, unscreened. All electrons are taken to have one mean free path λ, which isn't calculated. Correlations that make electrons heavier are left out."], "caution": "Some of these results are doubtful; see the notes after them.", "structure": {"origin_choice": 2, "cell": {"a": 4.466, "c": 21.808}, "sites": [["K", "2c", 0.25, 0.25, 0.1443], ["Li", "2a", 0.75, 0.25, 0], ["La", "2c", 0.25, 0.25, 0.5973], ["Te", "2c", 0.25, 0.25, 0.4441], ["Te", "2c", 0.25, 0.25, 0.9236], ["Te", "4f", 0.75, 0.25, 0.2836]], "relaxed_in": "r²SCAN+rVV10", "starting_structure": "a calculated one, made by putting other elements into a structure from the Materials Project or the Crystallography Open Database and relaxing it with the learned potential PET-OMat"}, "values": {"plasma_frequency_eV": 4.55, "rms_fermi_velocity_1e5_m_per_s": 9.27, "resistivity_times_mean_free_path_1e-16_ohm_m2": 27.6, "lowest_plasma_frequency_eV": 0.1, "highest_plasma_frequency_eV": 5.57, "resistivity_times_mean_free_path_along_best_axis_1e-16_ohm_m2": 18.4, "resistivity_times_mean_free_path_along_worst_axis_1e-16_ohm_m2": null}, "ground_state": {"method": "r²SCAN+rVV10", "program": "dft", "energy_above_hull_meV_per_atom": 14, "magnetic_order": "none"}, "notes_on_the_results": {"notes": ["The plasma frequency is 5.57 eV in the ab plane and 0.10 along c, with a root mean square of 4.55. On their own k-mesh, these sums have 0.29 states per eV and atom at the Fermi level.", "The resistivity times λ is 18.4 × 10⁻¹⁶ Ω m² in the ab plane and 26000 along c, with a harmonic mean of 27.6. A product of over 999 isn't given as a value, since it is only rough, and the k-mesh's noise can make it far too low.", "A plasma frequency under 0.2 eV may be mostly the k-mesh's noise."]}, "run_times": {"this_property": ["r²SCAN+rVV10 single point with band energies, 29 runs (14 atoms, 98 k-points): from 10 s (bands at 40 k-points) to 4.9 min (bands at 1,498 k-points) on 16 vCPUs, summing to 57 min.", "BoltzTraP2, band interpolation and Boltzmann transport, 6 runs (14 atoms, 7 bands): from 6 s (40 irreducible k-points) to 39 s (2,277 irreducible k-points) on 4 vCPUs (AMD EPYC), summing to 73 s.", "BoltzTraP2, band interpolation and Boltzmann transport, 2 runs (14 atoms, 7 bands): 2.7 min (6,045 irreducible k-points) and 28 min (16,470 irreducible k-points) on 32 vCPUs (AMD EPYC).", "Together these used 32 vCPU-hours."]}}